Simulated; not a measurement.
{"formula": "Hf2Pt2GaBi", "space_group": "I-42d", "property": "band gap", "method": {"name": "HSE06, without phonons or spin–orbit coupling, but for the values that name the coupling", "program": "dft", "known_error": "In our tests on nine compounds of Pd, Pt or Ir without moments, none an oxide, fluoride or chloride, HSE06 missed the measured gap by 0.3 eV on average, either way."}, "notes": ["The change that spin–orbit coupling makes to the gap is from HSE06 made self-consistent with it."], "values": {"band_gap_eV": 1.1, "gap_type": "direct", "valence_top_at": "Γ", "conduction_bottom_at": "Γ", "least_direct_gap_eV": 1.1, "band_gap_with_spin_orbit_eV": 0.99, "least_direct_gap_with_spin_orbit_eV": 0.99}, "structure": {"cell": {"a": 6.331, "c": 12.597}, "sites": [["Hf", "8c", 0, 0, 0.244], ["Pt", "8d", 0.2352, 0.25, 0.125], ["Ga", "4a", 0, 0, 0], ["Bi", "4b", 0, 0, 0.5]], "relaxed_in": "r²SCAN", "starting_structure": "a calculated one from the Open Quantum Materials Database"}, "ground_state": {"method": "r²SCAN", "program": "dft", "energy_above_hull_meV_per_atom": 9, "band_gap_eV": 0.95, "band_gap_with_spin_orbit_eV": 0.83, "magnetic_order": "none"}, "notes_on_the_results": {"notes": ["The coupling changes the ground state's gap by at most a third, and on average narrows its direct gaps by under a third of the least one, so the bands are taken not to be inverted by it."]}, "run_times": {"this_property": ["HSE06 single point with band energies, 2 runs (12 atoms): 31 s (32 k-points, bands at 2 k-points) and 86 s (75 k-points, bands at 4 k-points) on 16 vCPUs.", "HSE06+SOC single point with band energies (12 atoms, 75 k-points, bands at 1 k-point): 3.2 min on 32 vCPUs (AMD EPYC).", "Together these used 2.3 vCPU-hours."]}}